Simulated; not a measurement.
{"formula": "AgBi2TeO8", "space_group": "C2/m", "property": "Bader charges", "method": {"name": "r²SCAN, with Bader's analysis of the density", "program": "our DFT code", "known_error": "In our tests on over 100 crystals, our DFT code's and VASP's mean charges of an element differed by 0.01 e in the median, and by about 0.3 e at most, in perchlorates, where our DFT code's match a calculation with all the electrons."}, "notes": ["Sites are numbered by element in the order of the structure's list, and are given only where an element's atoms differ by 0.05 e or more.", "A Bader charge is not an oxidation state: in a salt it's usually smaller, and in an alloy it also counts how the atoms share the space.", "Our own script averages the atoms' charges, and gives any maximum of the density on a bond between two like atoms of a non-metal or metalloid to those atoms.", "Electrons between the atoms, as in an electride, count as an atom's unless the density has a maximum there.", "The values leave out spin–orbit coupling."], "values": {"mean_charges_e": {"Ag": 1.17, "Bi": 2.24, "Te": 3.38, "O": -1.13}, "charges_of_unlike_sites_e": {"O1": -1.03, "O2": -1.19, "O3": -1.1, "O4": -1.2}, "mean_basin_volumes_Å3": {"Ag": 15.5, "Bi": 16.0, "Te": 8.9, "O": 13.8}}, "structure": {"cell": {"a": 7.071, "b": 6.807, "c": 6.977, "beta": 95.6}, "sites": [["Ag", "2a", 0, 0, 0], ["Bi", "4i", 0.4853, 0, 0.2476], ["Te", "2c", 0, 0, 0.5], ["O", "4g", 0, 0.2977, 0], ["O", "4h", 0, 0.2867, 0.5], ["O", "4i", 0.1559, 0, 0.2791], ["O", "4i", 0.207, 0, 0.6954]], "relaxed_in": "r²SCAN", "starting_structure": "a calculated one from the Alexandria database"}, "ground_state": {"method": "r²SCAN", "program": "our DFT code", "energy_above_hull_meV_per_atom": 104, "magnetic_order": "none"}, "run_times": {"this_property": ["Our DFT code, r²SCAN single point with Bader charges (12 atoms, 576 k-points): 17 s on 16 vCPUs (AMD EPYC)."]}}